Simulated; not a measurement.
{"series": "Ions by the loss of Br from NbOₙBr, in the gas", "what_changes": "the number of O ligands, n", "about": "These values are gathered from the members' own records, and the series may have further members that aren't given here. A pair of members is compared in the methods that have both. The methods disagree on it if two put it in opposite orders, each by more than any stated margin, and it's otherwise too close to tell if one is within that margin. Signs are counted likewise. A percentage is null where the mean size is within the margin. Agreement between methods doesn't show that they're right.", "quantities": [{"quantity": "the threshold at 0 K of dissociative attachment, with the electron on what is lost, in eV", "methods_and_checks": ["A threshold is the least energy that an electron has to bring for the parts at rest, with no barrier or resonance calculated, and a negative one means that the step gives out energy. Single points in PySCF, in a triple-zeta basis with diffuse functions (quadruple zeta for CCSD(T)), on ωB97X-D3(BJ) structures, with a shared spin–orbit shift and, unless the value is vertical, zero-point energy. A member may never have been made. Each ion has the lowest form that any start reached. Other isomers weren't searched for, and may lie lower. Thresholds of attachment aren't checked against measurements."], "members": [{"member": "e⁻ + NbBr → Nb + Br⁻", "ωB97M-V": 0.6, "PBE0-D3(BJ)": 0.59, "r²SCAN-D4": 0.59, "B2GP-PLYP-D3(BJ)": 0.77, "CCSD(T)": 0.63}, {"member": "e⁻ + NbOBr → NbO + Br⁻", "ωB97M-V": 0.64, "PBE0-D3(BJ)": 0.55, "r²SCAN-D4": 0.59, "B2GP-PLYP-D3(BJ)": 0.69, "CCSD(T)": 0.56}, {"member": "e⁻ + NbO2Br → NbO2 + Br⁻", "ωB97M-V": 0.85, "PBE0-D3(BJ)": 0.79, "r²SCAN-D4": 0.79, "B2GP-PLYP-D3(BJ)": 0.87, "CCSD(T)": 0.78}], "agreement": {"margin": 0.05, "all methods": {"on_each_member's_sign": {"agree": 3, "disagree": 0}, "on_each_pair's_order": {"agree": 2, "disagree": 0, "too_close_to_tell": 1}}, "PBE0-D3(BJ) against ωB97M-V": {"on_each_member's_sign": {"agree": 3, "disagree": 0}, "on_each_pair's_order": {"agree": 2, "disagree": 0, "too_close_to_tell": 1}, "mean_difference": -0.0533, "mean_absolute_difference_as_percent_of_the_mean_size": 7.7, "mean_absolute_difference_in_changes_between_members_as_percent_of_their_mean_size": 32.0}, "r²SCAN-D4 against ωB97M-V": {"on_each_member's_sign": {"agree": 3, "disagree": 0}, "on_each_pair's_order": {"agree": 2, "disagree": 0, "too_close_to_tell": 1}, "mean_difference": -0.04, "mean_absolute_difference_as_percent_of_the_mean_size": 5.7, "mean_absolute_difference_in_changes_between_members_as_percent_of_their_mean_size": 20.0}, "B2GP-PLYP-D3(BJ) against ωB97M-V": {"on_each_member's_sign": {"agree": 3, "disagree": 0}, "on_each_pair's_order": {"agree": 2, "disagree": 0, "too_close_to_tell": 1}, "mean_difference": 0.08, "mean_absolute_difference_as_percent_of_the_mean_size": 11.5, "mean_absolute_difference_in_changes_between_members_as_percent_of_their_mean_size": 60.0}, "CCSD(T) against ωB97M-V": {"on_each_member's_sign": {"agree": 3, "disagree": 0}, "on_each_pair's_order": {"agree": 2, "disagree": 0, "too_close_to_tell": 1}, "mean_difference": -0.04, "mean_absolute_difference_as_percent_of_the_mean_size": 8.6, "mean_absolute_difference_in_changes_between_members_as_percent_of_their_mean_size": 44.0}}}, {"quantity": "the threshold at 0 K of dissociative ionisation, in eV", "methods_and_checks": ["A threshold is the least energy that an electron has to bring for the parts at rest, with no barrier or resonance calculated, and a negative one means that the step gives out energy. Single points in PySCF, in a triple-zeta basis with diffuse functions (quadruple zeta for CCSD(T)), on ωB97X-D3(BJ) structures, with a shared spin–orbit shift and, unless the value is vertical, zero-point energy. A member may never have been made. Each ion has the lowest form that any start reached. Other isomers weren't searched for, and may lie lower. The check that follows covers only the members that are marked as within it. On 16 measured thresholds of dissociative ionisation (of halomethanes, three hydrides and three carbonyls), ωB97M-V is off by a mean of 0.25 eV (2.1%), which passes the limit of 3% that was set beforehand, as do its trends."], "members": [{"member": "e⁻ + NbBr → Nb⁺ + Br + 2 e⁻", "note": "The spin–orbit shift, which is only rough for a transition metal's ions, is 0.14 eV for this value. One determinant may give only part of the spin–orbit lowering of the free Nb⁺, so thresholds that produce it may be too high.", "ωB97M-V": 10.42, "PBE0-D3(BJ)": 10.73, "r²SCAN-D4": 10.99, "B2GP-PLYP-D3(BJ)": 10.67, "CCSD(T)": 10.65}, {"member": "e⁻ + NbOBr → NbO⁺ + Br + 2 e⁻", "ωB97M-V": 10.85, "PBE0-D3(BJ)": 11.08, "r²SCAN-D4": 11.39, "B2GP-PLYP-D3(BJ)": 11.04, "CCSD(T)": 11.0}, {"member": "e⁻ + NbO2Br → NbO2⁺ + Br + 2 e⁻", "ωB97M-V": 11.82, "PBE0-D3(BJ)": 11.94, "r²SCAN-D4": 12.01, "B2GP-PLYP-D3(BJ)": 11.84, "CCSD(T)": 11.83}], "agreement": {"margin": 0.05, "all methods": {"on_each_member's_sign": {"agree": 3, "disagree": 0}, "on_each_pair's_order": {"agree": 3, "disagree": 0}}, "PBE0-D3(BJ) against ωB97M-V": {"on_each_member's_sign": {"agree": 3, "disagree": 0}, "on_each_pair's_order": {"agree": 3, "disagree": 0}, "mean_difference": 0.22, "mean_absolute_difference_as_percent_of_the_mean_size": 2.0, "mean_absolute_difference_in_changes_between_members_as_percent_of_their_mean_size": 13.6}, "r²SCAN-D4 against ωB97M-V": {"on_each_member's_sign": {"agree": 3, "disagree": 0}, "on_each_pair's_order": {"agree": 3, "disagree": 0}, "mean_difference": 0.433, "mean_absolute_difference_as_percent_of_the_mean_size": 3.9, "mean_absolute_difference_in_changes_between_members_as_percent_of_their_mean_size": 27.1}, "B2GP-PLYP-D3(BJ) against ωB97M-V": {"on_each_member's_sign": {"agree": 3, "disagree": 0}, "on_each_pair's_order": {"agree": 3, "disagree": 0}, "mean_difference": 0.153, "mean_absolute_difference_as_percent_of_the_mean_size": 1.4, "mean_absolute_difference_in_changes_between_members_as_percent_of_their_mean_size": 16.4}, "CCSD(T) against ωB97M-V": {"on_each_member's_sign": {"agree": 3, "disagree": 0}, "on_each_pair's_order": {"agree": 3, "disagree": 0}, "mean_difference": 0.13, "mean_absolute_difference_as_percent_of_the_mean_size": 1.2, "mean_absolute_difference_in_changes_between_members_as_percent_of_their_mean_size": 15.7}}}, {"quantity": "the threshold at 0 K of dissociative attachment, with the electron on what remains, in eV", "methods_and_checks": ["A threshold is the least energy that an electron has to bring for the parts at rest, with no barrier or resonance calculated, and a negative one means that the step gives out energy. Single points in PySCF, in a triple-zeta basis with diffuse functions (quadruple zeta for CCSD(T)), on ωB97X-D3(BJ) structures, with a shared spin–orbit shift and, unless the value is vertical, zero-point energy. A member may never have been made. Each ion has the lowest form that any start reached. Other isomers weren't searched for, and may lie lower. Thresholds of attachment aren't checked against measurements."], "members": [{"member": "e⁻ + NbBr → Nb⁻ + Br", "note": "The spin–orbit shift, which is only rough for a transition metal's ions, is 0.13 eV for this value. One determinant may give only part of the spin–orbit lowering of the free Nb⁻, so thresholds that produce it may be too high.", "ωB97M-V": 3.13, "PBE0-D3(BJ)": 3.37, "r²SCAN-D4": 3.45, "B2GP-PLYP-D3(BJ)": 3.33, "CCSD(T)": 3.04}, {"member": "e⁻ + NbOBr → NbO⁻ + Br", "note": "In the reference determinant of B2GP-PLYP-D3(BJ), NbO⁻ is a mixture of spins (⟨S²⟩ is 2.24, against 2.00 for a pure triplet), which makes B2GP-PLYP-D3(BJ) less sure.", "ωB97M-V": 2.72, "PBE0-D3(BJ)": 2.88, "r²SCAN-D4": 3.05, "B2GP-PLYP-D3(BJ)": 2.9, "CCSD(T)": 2.56}, {"member": "e⁻ + NbO2Br → NbO2⁻ + Br", "note": "In ωB97M-V, NbO2⁻ is a mixture of spins (⟨S²⟩ is 0.41, against 0.00 for a pure singlet), and no energy is corrected for that.", "ωB97M-V": 2.31, "PBE0-D3(BJ)": 2.39, "r²SCAN-D4": 2.45, "B2GP-PLYP-D3(BJ)": 2.53, "CCSD(T)": 2.21}], "agreement": {"margin": 0.05, "all methods": {"on_each_member's_sign": {"agree": 3, "disagree": 0}, "on_each_pair's_order": {"agree": 3, "disagree": 0}}, "PBE0-D3(BJ) against ωB97M-V": {"on_each_member's_sign": {"agree": 3, "disagree": 0}, "on_each_pair's_order": {"agree": 3, "disagree": 0}, "mean_difference": 0.16, "mean_absolute_difference_as_percent_of_the_mean_size": 5.9, "mean_absolute_difference_in_changes_between_members_as_percent_of_their_mean_size": 19.5}, "r²SCAN-D4 against ωB97M-V": {"on_each_member's_sign": {"agree": 3, "disagree": 0}, "on_each_pair's_order": {"agree": 3, "disagree": 0}, "mean_difference": 0.263, "mean_absolute_difference_as_percent_of_the_mean_size": 9.7, "mean_absolute_difference_in_changes_between_members_as_percent_of_their_mean_size": 23.2}, "B2GP-PLYP-D3(BJ) against ωB97M-V": {"on_each_member's_sign": {"agree": 3, "disagree": 0}, "on_each_pair's_order": {"agree": 3, "disagree": 0}, "mean_difference": 0.2, "mean_absolute_difference_as_percent_of_the_mean_size": 7.4, "mean_absolute_difference_in_changes_between_members_as_percent_of_their_mean_size": 4.9}, "CCSD(T) against ωB97M-V": {"on_each_member's_sign": {"agree": 3, "disagree": 0}, "on_each_pair's_order": {"agree": 3, "disagree": 0}, "mean_difference": -0.117, "mean_absolute_difference_as_percent_of_the_mean_size": 4.3, "mean_absolute_difference_in_changes_between_members_as_percent_of_their_mean_size": 8.5}}}]}